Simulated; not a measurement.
{"formula": "Pd8Zn2S", "space_group": "Immm", "property": "plasma frequency and Fermi velocity", "method": {"name": "r²SCAN", "program": "The DFT code and BoltzTraP2 26.3.1", "known_error": "In our tests on 28 metals, its plasma frequencies missed the measured ones by 13% in the median and were mostly too high, most of all in the magnets Fe and FeSn, at 1.7 and 2.6 times the measured."}, "notes": ["BoltzTraP2 interpolated the bands from 1513 irreducible k-points. The sums over the Fermi surface are at 300 K, without spin–orbit coupling. The plasma frequency is Drude's, unscreened. All electrons are taken to have one mean free path λ, which isn't calculated. Correlations that make electrons heavier are left out."], "structure": {"cell": {"a": 4.436, "b": 5.583, "c": 13.188}, "sites": [["Pd", "4g", 0, 0.2561, 0], ["Pd", "4i", 0, 0, 0.1877], ["Pd", "8l", 0, 0.2422, 0.3637], ["Zn", "4j", 0.5, 0, 0.315], ["S", "2b", 0, 0.5, 0.5]], "relaxed_in": "r²SCAN", "starting_structure": "a calculated one from the Alexandria database"}, "values": {"plasma_frequency_eV": 3.67, "rms_fermi_velocity_1e5_m_per_s": 4.5, "resistivity_times_mean_free_path_1e-16_ohm_m2": 17.4, "lowest_plasma_frequency_eV": 3.51, "highest_plasma_frequency_eV": 3.93, "resistivity_times_mean_free_path_along_best_axis_1e-16_ohm_m2": 16.2, "resistivity_times_mean_free_path_along_worst_axis_1e-16_ohm_m2": 18.3}, "ground_state": {"method": "r²SCAN", "program": "dft", "energy_above_hull_meV_per_atom": 51, "magnetic_order": "none"}, "notes_on_the_results": {"notes": ["The plasma frequency is 3.93 eV along c, 3.56 along b and 3.51 along a, with a root mean square of 3.67. On their own k-mesh, these sums have 0.38 states per eV and atom at the Fermi level.", "The resistivity times λ is 16.2 × 10⁻¹⁶ Ω m² along c, 17.8 along a and 18.3 along b, with a harmonic mean of 17.4."]}, "run_times": {"this_property": ["r²SCAN single point with band energies, 8 runs (11 atoms, 320 k-points): from 6 s (bands at 93 k-points) to 46 s (bands at 598 k-points) on 16 vCPUs, summing to 3.4 min.", "BoltzTraP2, band interpolation and Boltzmann transport, 4 runs (11 atoms, 7 bands): from 4 s (93 irreducible k-points) to 17 s (1,513 irreducible k-points) on 4 vCPUs (AMD EPYC), summing to 32 s.", "Together these used 56 vCPU-minutes."]}}